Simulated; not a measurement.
{"formula": "Mg2Ga5Al2", "space_group": "P-1", "property": "plasma frequency and Fermi velocity", "method": {"name": "r²SCAN", "program": "The DFT code and BoltzTraP2 26.3.1", "known_error": "In our tests on 28 metals, its plasma frequencies missed the measured ones by 13% in the median and were mostly too high, most of all in the magnets Fe and FeSn, at 1.7 and 2.6 times the measured."}, "notes": ["BoltzTraP2 interpolated the bands from 13922 irreducible k-points. The sums over the Fermi surface are at 300 K, without spin–orbit coupling. The plasma frequency is Drude's, unscreened. All electrons are taken to have one mean free path λ, which isn't calculated. Correlations that make electrons heavier are left out.", "The remaining notes are on the crystal's structure and ground state.", "The crystal's structure is within 0.1 Å of space group C2/m."], "structure": {"cell": {"a": 3.012, "b": 6.376, "c": 9.527, "alpha": 102.92, "beta": 98.91, "gamma": 103.51}, "sites": [["Mg", "2i", 0.3997, 0.698, 0.1023], ["Ga", "1a", 0, 0, 0], ["Ga", "2i", 0.1862, 0.599, 0.7721], ["Ga", "2i", 0.4125, 0.2284, 0.5917], ["Al", "2i", 0.1941, 0.0871, 0.3047]], "relaxed_in": "r²SCAN", "starting_structure": "a calculated one from the Alexandria database"}, "values": {"plasma_frequency_eV": 7.81, "rms_fermi_velocity_1e5_m_per_s": 11.6, "resistivity_times_mean_free_path_1e-16_ohm_m2": 9.81, "lowest_plasma_frequency_eV": 5.85, "highest_plasma_frequency_eV": 8.91, "resistivity_times_mean_free_path_along_best_axis_1e-16_ohm_m2": 7.63, "resistivity_times_mean_free_path_along_worst_axis_1e-16_ohm_m2": 16.1}, "ground_state": {"method": "r²SCAN", "program": "dft", "energy_above_hull_meV_per_atom": 145, "magnetic_order": "none"}, "notes_on_the_results": {"notes": ["The plasma frequency is 8.91 eV along a, 8.32 at 21° from [111] and 5.85 at 3° from [01−1], with a root mean square of 7.81. On their own k-mesh, these sums have 0.33 states per eV and atom at the Fermi level.", "The resistivity times λ is 7.63 × 10⁻¹⁶ Ω m² along a, 8.88 at 21° from [111] and 16.1 at 3° from [01−1], with a harmonic mean of 9.81."]}, "run_times": {"this_property": ["r²SCAN single point with band energies, 15 runs (9 atoms, 264 k-points): from 7 s (bands at 320 k-points) to 56 s (bands at 2,451 k-points) on 16 vCPUs, summing to 7.1 min.", "BoltzTraP2, band interpolation and Boltzmann transport, 3 runs (9 atoms): from 24 s (6 bands, 226 irreducible k-points) to 43 s (7 bands, 1,801 irreducible k-points) on 4 vCPUs (AMD EPYC), summing to 92 s.", "BoltzTraP2, band interpolation and Boltzmann transport, 2 runs (9 atoms, 7 bands): 53 s (4,902 irreducible k-points) and 10 min (13,922 irreducible k-points) on 32 vCPUs.", "Together these used 7.8 vCPU-hours."]}}